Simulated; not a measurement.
{"formula": "ScTaFeRu", "space_group": "P4mm", "property": "Mössbauer parameters", "of": {"nucleus": "99Ru"}, "method": {"name": "r²SCAN", "program": "dft", "known_error": "In our tests its isomer shifts missed 11 measured ones by 0.06 mm/s on average, of a range of 1.9."}, "notes": ["The parameters are for atoms at rest. Velocities are for the γ ray of 89.4 keV. The coupling is eQVzz, for the excited level's tabulated quadrupole moment Q of +231 mb (Stone, IAEA, INDC(NDS)-0833, 2021).", "The hyperfine field rests on the calculated magnetic order, leaves out its orbital and dipolar parts, which can be as large, and isn't given as a value. In our tests on two oxides, with parallel spins, it was 0.9 and 2.9 times the measured one.", "The isomer shift is against Ru metal, from the density at the nucleus by a straight line that is fitted to the measured shifts of 11 sites. Four of those are complex ions, which we calculated in salts of our own choice. We haven't compared this nucleus's calculated couplings with measured ones.", "Spin–orbit coupling is left out, which can move the gradients at and beside Ta. In our tests it moved some heavy elements' by next to nothing, and Bi's in Bi₂Se₃ by over half.", "The gradients are those of the magnetic state, whose order, uneven filling of the orbitals or slight distortion can give a site a gradient or an asymmetry that the structure's symmetry forbids.", "The remaining notes are on the crystal's structure and ground state.", "r²SCAN puts the magnetic metals Cr, Fe and Co too low in energy beside many of their compounds, so one that has been made can seem unstable, most of all where that element is among its competing phases.", "r²SCAN can give a metal moments that are too large, or that the real one lacks, and can choose the wrong order."], "caution": "The crystal's structure or ground state is in some doubt; see the notes after the results.", "values": {"sites": {"Ru": {"isomer_shift_mm_per_s": -0.01, "quadrupole_coupling_mm_per_s": 0.1, "Vzz_1e21_V_per_m2": 1.35, "asymmetry": 0, "Vzz_axis": "along c (towards a neighbouring Fe)", "contact_hyperfine_field_T": null}}}, "structure": {"cell": {"a": 3.127, "c": 6.299}, "sites": [["Sc", "1a", 0, 0, 0], ["Ta", "1a", 0, 0, 0.4865], ["Fe", "1b", 0.5, 0.5, 0.2655], ["Ru", "1b", 0.5, 0.5, 0.732]], "relaxed_in": "r²SCAN", "starting_structure": "a calculated one from the Alexandria database"}, "ground_state": {"method": "r²SCAN", "program": "dft", "energy_above_hull_meV_per_atom": 58, "magnetic_order": "antiferromagnetic", "kind_of_order_is_decided_in_this_method": false}, "notes_on_the_results": {"notes": ["At Ru the calculation gives a contact hyperfine field of size 3.5 T.", "By Löwdin's projections, Ru's d orbitals hold 7.45 electrons, and dxy + dx²−y² − (dxz + dyz)/2 − dz² is +0.01, with z along the axis of Vzz. These counts move charge from anions to cations, so they compare only between sites with like neighbours, and to about 0.03 electron. A positive imbalance makes Vzz more positive, but uneven p orbitals, which aren't counted, often outweigh it.", "The remaining notes are on the crystal's structure and ground state.", "The magnetic order is undecided, since the lowest states are too close to rank with confidence."]}, "run_times": {"this_property": ["r²SCAN single point with electric field gradients, 2 runs (8 atoms, spin-polarised): 39 s (1,536 k-points) and 80 s (3,200 k-points) on 16 vCPUs (AMD EPYC).", "r²SCAN single point (8 atoms, 1,728 k-points, spin-polarised): 50 s on 16 vCPUs (AMD EPYC).", "Together these used 45 vCPU-minutes."]}}